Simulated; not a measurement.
{"formula": "Rb2IrBrCl5", "space_group": "I4mm", "property": "plasma frequency and Fermi velocity", "method": {"name": "r²SCAN+rVV10", "program": "The DFT code and BoltzTraP2 26.3.1", "known_error": "In our tests on 28 metals, its plasma frequencies missed the measured ones by 13% in the median and were mostly too high, most of all in the magnets Fe and FeSn, at 1.7 and 2.6 times the measured."}, "notes": ["BoltzTraP2 interpolated the bands from 196 irreducible k-points. The sums over the Fermi surface are at 300 K, without spin–orbit coupling. The plasma frequency is Drude's, unscreened. All electrons are taken to have one mean free path λ, which isn't calculated. Correlations that make electrons heavier are left out.", "These are the figures of the magnetic order that is given, and can change much with that order.", "The remaining notes are on the crystal's structure and ground state.", "Without a U, r²SCAN+rVV10 can turn an insulating oxide or halide with moments into a metal.", "The magnetic orders were compared without spin–orbit coupling, which is strong on Ir, and can change which is lowest.", "r²SCAN+rVV10 can give a metal moments that are too large, or that the real one lacks, and can choose the wrong order."], "caution": "The crystal's structure or ground state is in some doubt; see the notes after the results.", "structure": {"cell": {"a": 7.014, "c": 9.76}, "sites": [["Rb", "4b", 0, 0.5, 0], ["Ir", "2a", 0, 0, 0.2489], ["Br", "2a", 0, 0, -0.0028], ["Cl", "2a", 0, 0, 0.4884], ["Cl", "8c", 0.235, 0.235, 0.249]], "relaxed_in": "r²SCAN+rVV10", "starting_structure": "a calculated one from the Alexandria database"}, "values": {"plasma_frequency_eV": 1.29, "rms_fermi_velocity_1e5_m_per_s": 1.61, "resistivity_times_mean_free_path_1e-16_ohm_m2": 49.4, "spin_polarisation_of_current_percent": -100}, "ground_state": {"method": "r²SCAN+rVV10", "program": "dft", "energy_above_hull_meV_per_atom": 4, "magnetic_order": "ferromagnetic", "kind_of_order_is_decided_in_this_method": false}, "notes_on_the_results": {"notes": ["The resistivity times λ is 48.9 × 10⁻¹⁶ Ω m² in the ab plane and 50.5 along c, with a harmonic mean of 49.4.", "The mean plasma frequency is 0.00 eV for the majority spin and 1.29 eV for the minority spin, which add in squares. In these sums the two spins have 0.00 and 0.66 states per eV and atom. With one relaxation time, the current's spin polarisation is 100%, in favour of the minority spin.", "The remaining notes are on the crystal's structure and ground state.", "The magnetic order is undecided, since the lowest states are too close to rank with confidence.", "The Ir ions lie on a symmetry axis and, by a rough count from the net moment, may have their d level partly filled. Uniform strains that split it led to no clearly lower state, but no run started from a Jahn–Teller distortion that alternates from ion to ion. So r²SCAN+rVV10 could have missed a gap that needs such a distortion, or an order of the orbitals or charges.", "Spin–orbit coupling takes the ground state's density of states at the Fermi level from 0.66 to 0.27 per eV per atom. So large a change may come from a sharp peak, and is then unreliable.", "Spin–orbit coupling takes the ground state's largest spin moment from 0.51 to 0.31 μB."]}, "run_times": {"this_property": ["r²SCAN+rVV10 single point with band energies, 5 runs (9 atoms, 8×8×8 k-mesh, spin-polarised): from 16 s (bands at 102 k-points) to 31 s (bands at 320 k-points) on 16 vCPUs, summing to 2.0 min.", "BoltzTraP2, band interpolation and Boltzmann transport, 3 runs (9 atoms, 5 bands): from 4 s (102 irreducible k-points) to 5 s (196 irreducible k-points) on 4 vCPUs (AMD EPYC), summing to 14 s.", "Together these used 34 vCPU-minutes."]}}